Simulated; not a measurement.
{"formula": "CaLa2FeO6", "space_group": "P-1", "property": "magnetic ground state among collinear orders", "method": {"name": "r²SCAN+U (U = 2.5 eV on Fe)", "program": "dft", "known_error": "On oxides and halides with a U in our tests, it told rightly whether a magnet has a net moment or is an antiferromagnet in 158 of 184, missed measured ordered moments by 0.3 μB on average, and gave an order to 10 of 11 that really have none. Its competing phases and elements may have used any of our builds. Put on one zero, their energies agreed within 0.13 meV per atom in nine of ten, but about one magnetic run in fifty ended in another state."}, "notes": ["The moments are spins alone, and a site's is that within a sphere whose radius is about 0.4 of its atom's shortest bond.", "The crystal's structure is within 0.1 Å of space group R-3.", "In our tests on oxides, the gap in r²SCAN with a U missed measured ones by 0.5 eV on average, and was about as often too wide as too narrow.", "With a U, an order of the d orbitals can distort a crystal far more than it really does."], "caution": "Some of these results are doubtful; see the notes after them.", "values": {"magnetic_order": "antiferromagnetic", "kind_of_order_is_decided_in_this_method": null, "net_moment_μB_per_formula_unit": 0.0, "site_moments_μB": {"Fe": [1.86, -1.86]}, "list_of_orders": [{"order": "the ground state's order (spins opposed in 2/3 of the Fe–Fe pairs at 5.56 Å)", "energy_meV_per_magnetic_atom": -0.1}, {"order": "parallel spins", "energy_meV_per_magnetic_atom": 0}, {"order": "spins opposed in all of the Fe–Fe pairs at 5.56 Å", "energy_meV_per_magnetic_atom": 0.1}, {"order": "spins opposed in 1/3 of the Fe–Fe pairs at 5.56 Å", "energy_meV_per_magnetic_atom": 0.2}]}, "structure": {"cell": {"a": 5.545, "b": 5.576, "c": 5.586, "alpha": 62.3, "beta": 62.54, "gamma": 62.58}, "sites": [["Ca", "1a", 0, 0, 0], ["La", "2i", 0.2572, 0.2595, 0.2567], ["Fe", "1h", 0.5, 0.5, 0.5], ["O", "2i", 0.1862, 0.7135, 0.3575], ["O", "2i", 0.2831, 0.6428, 0.8155], ["O", "2i", 0.3598, 0.186, 0.7147]], "relaxed_in": "r²SCAN+U (U = 2.5 eV on Fe)", "starting_structure": "a calculated one from the Materials Project"}, "ground_state": {"method": "r²SCAN+U", "program": "dft", "energy_above_hull_meV_per_atom": 93}, "notes_on_the_results": {"notes": ["By their coarse meshes of k-points, the list's energies can be several meV off.", "The crystal's relaxation began in space group R-3 with 10 atoms in the primitive cell, and didn't keep that symmetry.", "Another structure of this formula, one from the Materials Project in space group P-1, lies 21 meV per atom below the crystal.", "Spins are opposed in all of the Fe–Fe pairs at 5.55 Å and in half at 5.58 Å. The spins form alternating (110) layers, 4.0 Å apart.", "This is the lowest state found from ten collinear starts. The list's distances and energies, per Fe, are from rougher runs with fewer k-points, on the structure to which parallel spins first relaxed. With the two compared states relaxed and with the full k-points, this state lies 1.2 meV per Fe below parallel spins. The list leaves out the state without moments, which lies at +2243.", "Parallel spins gain 4.7 meV per Fe when they are relaxed from this order's own structure. The comparison of the orders is with that state.", "The electrons with a U may settle in several states, and this is the lowest that a search found in this cell. The orbitals with a U have less symmetry than the starting structure, and the atoms were free to follow. A run that starts from free atoms' orbitals, with high parallel spins, ends instead in a metal with moments of 3.5 μB. That lies 10 meV per atom above the lowest state that a search of the orbitals finds, with both on a starting guess that a learned potential had relaxed and DFT hadn't."]}}